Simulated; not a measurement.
{"formula": "Rb2NaCdCl5", "space_group": "Cmc2_1", "property": "refractive index and optical absorption", "method": {"name": "r²SCAN+rVV10 by independent particles, moved to HSE06's gap, without excitons, local fields, phonons or spin–orbit coupling", "program": "dft", "known_error": "In our tests on 54 crystals with direct gaps over 1.2 eV, it missed the refractive index measured below the gap by 3% on average, while Abbe numbers were about a quarter too high, and absorption near the edge was often only half the measured."}, "notes": ["The onsets rest on HSE06's gap, which is too narrow in such halides, and leave out excitons, which lower a real edge and so take back part of that error. In our tests on five, that gap lay from 1.5 eV under the measured edge of absorption to 0.3 above it.", "The remaining notes are on the crystal's structure and ground state.", "The gap of a halide in r²SCAN+rVV10 is typically 25 to 35% too narrow, by our tests."], "caution": "The crystal's structure or ground state is in some doubt; see the notes after the results.", "structure": {"cell": {"a": 4.147, "b": 17.713, "c": 13.768}, "sites": [["Rb", "4a", 0, 0.1004, 0], ["Rb", "4a", 0, 0.1418, 0.3826], ["Na", "4a", 0, 0.4699, 0.2233], ["Cd", "4a", 0, 0.2121, 0.6639], ["Cl", "4a", 0, 0.0693, 0.6203], ["Cl", "4a", 0, 0.2761, 0.0368], ["Cl", "4a", 0, 0.3125, 0.2889], ["Cl", "4a", 0, 0.357, 0.6865], ["Cl", "4a", 0, 0.4918, 0.9025]], "relaxed_in": "r²SCAN+rVV10", "starting_structure": "a calculated one from the Alexandria database"}, "values": {"refractive_index_at_long_wavelengths": 1.66, "electronic_permittivity": 2.74, "refractive_index_at_589_nm": 1.68, "refractive_index_at_589_nm_by_polarisation": {"along a": 1.68, "along b": 1.69, "along c": 1.66}, "birefringence_at_long_wavelengths": 0.026, "birefringence_at_589_nm": 0.028, "abbe_number": 42, "onset_of_direct_absorption_at_1_per_μm_eV": 5.1, "onset_above_band_gap_eV": 0.18, "onset_of_direct_absorption_at_10_per_μm_eV": 5.89, "direct_absorption_at_589_nm_per_μm": 0, "efficiency_of_an_ideal_solar_cell_0.5_μm_thick_by_direct_absorption_percent": 0.0}, "ground_state": {"method": "r²SCAN+rVV10", "program": "dft", "energy_above_hull_meV_per_atom": 52, "magnetic_order": "none"}, "notes_on_the_results": {"notes": ["Every transition is moved up by 0.86 eV, which makes the least direct gap 4.92 eV, as in HSE06. That is also its band gap.", "The transition across r²SCAN+rVV10's least direct gap, at Γ, is weak: its Kane energy 2|p|²/m is 0.15 eV, as a mean over polarisations (0.46 along a, 0.00 along b and 0.00 along c). That is summed over the 2 transitions within about 0.03 eV of the lowest. The first transition at that point whose mean Kane energy is 1 eV or more lies 0.13 eV higher.", "Some polarisation reaches 1 per μm at 5.08 eV, and at 5.34 eV all of them do, a spread of 0.25 eV. By axis, it is first reached at 5.34 eV along a, 5.09 eV along b and 5.09 eV along c.", "Up to 12 eV, the mean ε₂, smoothed by 0.1 eV, has peaks of 3.1 at 8.3 eV and 3.4 at 10.4 eV.", "The remaining notes are on the crystal's structure and ground state.", "The crystal's relaxation moved far from the starting structure."]}, "run_times": {"this_property": ["HSE06 single point with band energies (18 atoms, 12 k-points, bands at 3 k-points): 31 s on 16 vCPUs (Intel Xeon).", "r²SCAN+rVV10 single point with independent-particle optics (18 atoms, 40 k-points, 20-point k-mesh for the optics, 172 bands, k·p interpolation between the k-points): 2.0 min on 4 vCPUs (Intel Xeon).", "r²SCAN+rVV10 single point with independent-particle optics (18 atoms, 40 k-points, 1 k-point for the optics, 44 empty bands): 66 s on 4 vCPUs (Intel Xeon).", "Together these used 21 vCPU-minutes."]}}